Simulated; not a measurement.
{"formula": "Fr2PuF6", "space_group": "P-3m1", "property": "relaxed structure and formation energy", "method": {"name": "r²SCAN+U (U = 1 eV on Pu)", "program": "dft", "known_error": "On 18 oxides and halides of Np and Pu in our tests, each left out of the fit of its elements' energies, it missed measured formation enthalpies by 0.04 eV per atom on average, but, partly against estimated enthalpies, it put some halides 0.05 to 0.27 too low."}, "notes": ["DFT took every step of the relaxation. No distortion of lower symmetry was looked for, except any that an order of spins or orbitals brings, so the crystal may be unstable against one.", "The values with spin–orbit coupling rest on a further run, with no atom moved and the spins started along c. All the others leave it out.", "The hull is built from a list of measured and predicted phases of these elements, in the same method. Most of those were relaxed by a learned potential and then loosely by DFT, which in a few left the potential's cell as it was.", "The energies of the metals with a U, and of O₂, F₂ and Cl₂, each have a shift that is fitted to measured formation enthalpies.", "The density takes Pu's mass number as 244.", "The formation energy is relative to bcc Fr (a calculated form, as the solid has never been made), Pu's fitted energy and F₂'s fitted energy.", "Our list of phases has no other structure of this formula, so none was compared.", "Nearly all the compounds of Fr from which the hull is built are copies of like elements' compounds, so a missing competing phase is likelier than usual.", "The moments on plutonium are the spins alone, without the orbital moment, which opposes the spin and is usually as large or larger. The real moments on plutonium, and their order, may be quite different, or they may vanish.", "Francium and plutonium have no stable isotopes, so this crystal is radioactive.", "The formation energy isn't corrected for spin–orbit coupling.", "In our tests on NpO₂ and PuO₂, the gap in r²SCAN+U was 0.9 to 1.4 eV too narrow (against the measured gaps in McCleskey et al., J. Appl. Phys. 113, 013515, 2013).", "With spin–orbit coupling a gap in r²SCAN+U is usually too narrow, so it needn't be nearer the real one than the gap without.", "r²SCAN+U can choose the wrong magnetic order, or give one to a crystal that really has none."], "caution": "Some of these results are doubtful; see the notes after them.", "values": {"formation_energy_eV_per_atom": -3.512, "energy_above_hull_meV_per_atom": 0, "band_gap_eV": 2.23, "gap_is_direct": false, "least_direct_gap_eV": 2.26, "density_g_per_cm3": 6.78, "volume_Å3_per_atom": 21.87, "magnetic_order": "ferromagnetic", "kind_of_order_is_decided_in_this_method": false, "net_moment_μB_per_formula_unit": 4.0, "band_gap_with_spin_orbit_eV": 2.03, "dimensions_of_bonding": 3, "is_polar": false, "nearest_neighbours_Å": {"Pu–F": 2.16, "Fr–F": 3.14}, "neighbours": {"Fr": "12 F (3 at 3.14, 3 at 3.34 and 6 at 3.39 Å) [FrF₁₂ anticuboctahedron]", "Pu": "6 F at 2.16 Å [PuF₆ octahedron, angles 85 to 95°]", "F": "1 Pu at 2.16 Å and 4 Fr (1 at 3.14, 1 at 3.34 and 2 at 3.39 Å)"}, "lowest_mixture_of_other_formulas": [{"formula": "Fr3PuF7", "space_group": "Cm", "share_of_atoms": 0.764, "formation_energy_eV_per_atom": -3.383, "structure_is_by_analogy": true}, {"formula": "FrPu3F13", "space_group": "Pmc2_1", "share_of_atoms": 0.236, "formation_energy_eV_per_atom": -3.825, "structure_is_by_analogy": true}], "energy_above_that_mixture_meV_per_atom": -25}, "structure": {"cell": {"a": 6.734, "c": 5.012}, "sites": [["Fr", "2d", "1/3", "2/3", 0.2971], ["Pu", "1a", 0, 0, 0], ["F", "6i", 0.1573, 0.8427, 0.7714]], "relaxed_in": "r²SCAN+U (U = 1 eV on Pu)", "before_relaxation": {"source": "a guess, made by putting other elements into another crystal's structure, with its cell estimated from like compounds, by learned potentials and a fit to DFT's volumes", "space_group": "P-3m1", "cell": {"a": 6.66, "c": 5.017}, "sites": [["Fr", "2d", "1/3", "2/3", 0.297], ["Pu", "1a", 0, 0, 0], ["F", "6i", 0.1613, 0.8387, 0.7693]]}}, "notes_on_the_results": {"notes": ["The lowest orders that were compared lie within 1 meV per magnetic atom of each other, so in this method the crystal would order only below about 10 K, if at all, unless other pairs of spins couple more strongly.", "The relaxed crystal is itself among the listed phases, one built by analogy with a form of Cs₂PuF₆.", "The magnetic order is undecided, since the lowest states are too close to rank with confidence.", "An order of the f orbitals strains the crystal by up to 0.4% and shifts atoms by up to 0.05 Å, which is averaged out in the structure that is given.", "Occupations of the f shells' natural orbitals, out of 1 for each spin, with U = 1 eV on Pu: Pu, majority 0.99 × 4, 0.14, 0.13, 0.08 and minority 0.11, 0.10, 0.09, 0.04 × 3, 0.00. These 5f orbitals are found without spin–orbit coupling, which would mix them, so the real states are combinations of them.", "The electrons with a U may settle in several states, and this is the lowest that a search found in this cell. The orbitals with a U have less symmetry than the starting structure, and the atoms were free to follow.", "The band gap is indirect, from a point near k = (0.13, 0.13, 0) to L. Both edges of the gap belong to the majority spin. The least direct gap within one spin lies at A. Here k is in the reciprocal axes of the conventional cell."]}, "run_times": {"relaxation_and_ground_state": ["r²SCAN+U single point, 13 runs (spin-polarised): from 23 s (9 atoms, 30 k-points, light settings) to 82 s (9 atoms, 48 k-points) on 4 vCPUs (Intel Xeon), summing to 10 min.", "r²SCAN+U single point, 2 runs (18 atoms, spin-polarised, light settings): 16 s (30 k-points) and 22 s (24 k-points) on 16 vCPUs (Intel Xeon).", "r²SCAN+U search for the lowest filling of the orbitals, 3 runs (9 atoms, 18 k-points, spin-polarised, light settings): 25 s to 2.3 min each on 4 vCPUs (Intel Xeon), summing to 4.1 min.", "r²SCAN+U relaxation (9 atoms, 60 k-points, spin-polarised, 7 steps): 5.4 min on 4 vCPUs (Intel Xeon).", "r²SCAN+U relaxation, 5 runs (spin-polarised): from 52 s (9 atoms, 48 k-points, 4 steps) to 2.3 min (18 atoms, 128 k-points, 2 steps) on 16 vCPUs (Intel Xeon), summing to 6.9 min.", "r²SCAN+U single point with band energies, 2 runs (9 atoms, 256 k-points, spin-polarised): 62 s (bands at 69 k-points) and 68 s (bands at 97 k-points) on 16 vCPUs (Intel Xeon).", "r²SCAN+U single point with band energies (9 atoms, 30 k-points, bands at 13 k-points, spin-polarised): 52 s on 4 vCPUs (Intel Xeon).", "r²SCAN+U+SOC single point with band energies, 2 runs (9 atoms, 30 k-points): 66 s (bands at 13 k-points) and 2.5 min (with a search for the band edges over many further k-points) on 16 vCPUs (Intel Xeon).", "Together these used 4.9 vCPU-hours."]}}